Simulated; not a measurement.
{"formula": "Cu13Ge3WS16", "space_group": "P-43n", "property": "relaxed structure and formation energy", "method": {"name": "r²SCAN", "program": "dft", "known_error": "On compounds other than oxides and halides in our tests, it missed measured formation enthalpies by 0.06 eV per atom and volumes by 1.6% on average. Its competing phases and elements may have used any of our builds. Put on one zero, their energies agreed within 0.13 meV per atom in nine of ten, but about one magnetic run in fifty ended in another state."}, "notes": ["A learned potential took the relaxation's first steps, and DFT finished it. No distortion of lower symmetry was looked for, except any that an order of spins or orbitals brings, so the crystal may be unstable against one.", "The values with spin–orbit coupling rest on a further run, with no atom moved. All the others leave it out.", "The hull is built from a list of measured and predicted phases of these elements, in the same method. Most of those were relaxed by a learned potential and then loosely by DFT, which in a few left the potential's cell as it was.", "In our tests the cohesive energies of 22 transition metals missed by 0.4 eV per atom on average, and a compound carries its elements' errors in proportion.", "The states at the Fermi level are averaged over about 0.1 eV.", "A label such as Cu1 counts that element's sites, in the structure's order.", "Our list of phases has no other structure of this formula, so none was compared."], "values": {"formation_energy_eV_per_atom": -0.44, "energy_above_hull_meV_per_atom": 3, "cohesive_energy_eV_per_atom": 4.0, "band_gap_eV": 0.0, "states_at_fermi_level_per_eV_per_atom": 0.29, "unenhanced_sommerfeld_coefficient_mJ_per_K2_per_mol_of_atoms": 0.67, "density_g_per_cm3": 4.91, "volume_Å3_per_atom": 17.85, "magnetic_order": "none", "formation_energy_with_spin_orbit_eV_per_atom": -0.437, "band_gap_with_spin_orbit_eV": 0.0, "states_at_fermi_level_with_spin_orbit_per_eV_per_atom": 0.28, "dimensions_of_bonding": 3, "is_polar": false, "nearest_neighbours_Å": {"Cu–S": 2.25, "Ge–S": 2.25, "W–S": 2.26}, "neighbours": {"Cu1 and Cu2": "4 S at 2.25 to 2.40 Å [CuS₄ tetrahedron, angles 106 to 113°]", "Cu3": "4 S (2 at 2.29 and 2 at 2.33 Å) and 1 W at 2.73 Å [CuS₄ tetrahedron, angles 105 to 113°]", "Ge": "4 S at 2.25 Å [GeS₄ tetrahedron]", "W": "4 S at 2.26 Å and 6 Cu at 2.73 Å [WS₄ tetrahedron]", "S1": "1 W at 2.26 Å and 4 Cu (3 at 2.33 and 1 at 2.40 Å)", "S2": "1 Ge at 2.25 Å and 3 Cu (1 at 2.25, 1 at 2.28 and 1 at 2.29 Å)"}, "shortest_distances_of_other_pairs_Å": {"Cu–Cu": 3.66, "Cu–Ge": 3.67}, "lowest_mixture_of_other_formulas": [{"formula": "Cu3GeS4", "space_group": "I-42m", "share_of_atoms": 0.485, "formation_energy_eV_per_atom": -0.429, "structure_is_from": "Alexandria"}, {"formula": "Cu6GeWS8", "space_group": "P6_3mc", "share_of_atoms": 0.485, "formation_energy_eV_per_atom": -0.485, "structure_is_from": "the Materials Project"}, {"formula": "Cu", "share_of_atoms": 0.03}], "energy_above_that_mixture_meV_per_atom": 3}, "measured": ["Measured at an unlisted temperature: a = 10.610 Å (Kumar et al., Advanced Energy Materials, 2018; COD 1568390). The relaxed volume is 1.4% smaller. In the measured cell, the relaxed fractional coordinates put every atom within 0.07 Å of its measured place.", "Measured: volume 18.10 Å³/atom (293 K, diffraction)."], "structure": {"cell": {"a": 10.561}, "sites": [["Cu", "6c", 0.25, 0.5, 0], ["Cu", "8e", 0.2451, 0.2451, 0.2451], ["Cu", "12f", 0.2589, 0, 0], ["Ge", "6d", 0.25, 0, 0.5], ["W", "2a", 0, 0, 0], ["S", "8e", 0.3762, 0.3762, 0.3762], ["S", "24i", 0.1213, 0.3737, 0.6286]], "relaxed_in": "r²SCAN", "before_relaxation": {"source": "a measured one from the Crystallography Open Database", "space_group": "P-43n", "cell": {"a": 10.61}, "sites": [["Cu", "6c", 0.25, 0.5, 0], ["Cu", "8e", 0.2415, 0.2415, 0.2415], ["Cu", "12f", 0.2604, 0, 0], ["Ge", "6d", 0.25, 0, 0.5], ["W", "2a", 0, 0, 0], ["S", "8e", 0.3725, 0.3725, 0.3725], ["S", "24i", 0.1192, 0.3775, 0.6305]]}}, "notes_on_the_results": {"notes": ["Through its 4 S, Cu1 shares corners with 8 Cu (Cu–S–Cu 107 to 111°) and 4 Ge. Through its 4 S, Cu2 shares corners with 9 Cu (Cu–S–Cu 107 to 111°), 3 Ge and 1 W. Through its 4 S, Cu3 shares an edge with 1 W, and corners with 10 Cu (Cu–S–Cu 107 to 112°) and 2 Ge. Through its 4 S, Ge shares corners with 12 Cu. Through its 4 S, W shares edges with 6 Cu, and corners with 4 Cu.", "The formation energy is relative to fcc Cu, diamond Ge, bcc W and orthorhombic S₈.", "The relaxed crystal is itself among the listed phases, and the Materials Project or the COD lists a sample in its space group.", "No lower state came from starting with parallel or opposed spins.", "Its Fermi level lies less than 0.1 eV below a gap of about 1.0 eV, with 2 holes between them for every 66 atoms."]}, "run_times": {"relaxation_and_ground_state": ["The learned potential PET-MAD, first guess at the structure, which DFT may not use (66 atoms): 10 s on 4 vCPUs (Intel Xeon).", "r²SCAN single point, 10 runs: from 17 s (66 atoms, 32 k-points, light settings) to 2.2 min (132 atoms, 16 k-points, spin-polarised, light settings) on 16 vCPUs (AMD EPYC), summing to 9.2 min.", "r²SCAN relaxation (66 atoms, 32 k-points, 5 steps): 38 s on 16 vCPUs (AMD EPYC).", "r²SCAN single point with band energies (66 atoms, 54 k-points, bands at 19 k-points): 63 s on 16 vCPUs (AMD EPYC).", "r²SCAN single point with density of states (66 atoms, 3×3×3 k-mesh, 6×6×6 k-mesh for the density of states): 58 s on 16 vCPUs (AMD EPYC).", "r²SCAN+SOC single point with density of states (66 atoms, 3×3×3 k-mesh, 6×6×6 k-mesh for the density of states): 3.8 min on 16 vCPUs (AMD EPYC).", "Together these used 4.2 vCPU-hours."]}}